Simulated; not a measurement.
{"formula": "LiHgInF6", "space_group": "P4_2nm", "property": "band gap", "method": {"name": "HSE06, without phonons or spin–orbit coupling, but for the values that name the coupling", "program": "dft"}, "notes": ["The change that spin–orbit coupling makes to the gap is from HSE06 made self-consistent with it."], "values": {"band_gap_eV": 4.35, "gap_type": "indirect", "valence_top_at": "R", "conduction_bottom_at": "Γ", "least_direct_gap_eV": 4.82, "least_direct_gap_at": "Γ", "band_gap_with_spin_orbit_eV": 4.24, "least_direct_gap_with_spin_orbit_eV": 4.64}, "structure": {"cell": {"a": 4.957, "c": 10.029}, "sites": [["Li", "2a", 0, 0, 0], ["Hg", "2a", 0, 0, 0.3302], ["In", "2a", 0, 0, 0.6624], ["F", "4c", 0.1798, 0.1798, 0.8291], ["F", "4c", 0.2037, 0.2037, 0.149], ["F", "4c", 0.2066, 0.2066, 0.5128]], "relaxed_in": "r²SCAN", "starting_structure": "a calculated one from the Alexandria database"}, "ground_state": {"method": "r²SCAN", "program": "dft", "energy_above_hull_meV_per_atom": 40, "band_gap_eV": 3.0, "band_gap_with_spin_orbit_eV": 2.88, "magnetic_order": "none"}, "notes_on_the_results": {"on_the_method": {"known_error": "In our tests on ten ionic halides to which it gave 4 to 6 eV, HSE06 was 1.1 to 2.6 eV narrower than the measured band gap."}}, "run_times": {"this_property": ["HSE06 single point with band energies, 2 runs (18 atoms): 22 s (16 k-points, bands at 1 k-point) and 37 s (75 k-points, bands at 6 k-points) on 16 vCPUs (Intel Xeon).", "HSE06+SOC single point with band energies (18 atoms, 16 k-points, bands at 1 k-point): 42 s on 16 vCPUs (AMD EPYC).", "Together these used 27 vCPU-minutes."]}}